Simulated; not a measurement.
{"formula": "Bi2Cu5B4O14", "space_group": "P-1", "property": "band gap and magnetic moments under pressure", "method": {"name": "r²SCAN, from cells of slightly less and more volume with the shape and atoms relaxed, at 0 K", "program": "dft", "known_error": "In our tests of r²SCAN on nine mostly stiff crystals without moments, the gap's dE/d ln V was on average 1.0 eV from the measured one and its dE/dP 7 meV per GPa, though a soft crystal's error per GPa can be many times that, and those tests say nothing of a magnet's slopes."}, "notes": ["The slopes leave out spin–orbit coupling, which can change them.", "The remaining notes are on the crystal's structure and ground state.", "r²SCAN binds monovalent Cu in oxides too weakly against divalent Cu and the metal, by about 0.1 eV for each Cu atom in our test against measurement. So it makes Cu₂O unstable against CuO and Cu, though the real one is stable.", "r²SCAN can choose the wrong magnetic order, or give one to a crystal that really has none."], "caution": "Some of these results are doubtful; see the notes after them.", "structure": {"cell": {"a": 3.525, "b": 9.123, "c": 10.129, "alpha": 68.03, "beta": 81.93, "gamma": 83.18}, "sites": [["Bi", "2i", 0.0104, 0.3551, 0.3275], ["Cu", "1a", 0, 0, 0], ["Cu", "1e", 0.5, 0.5, 0], ["Cu", "1f", 0.5, 0, 0.5], ["Cu", "2i", 0.4494, 0.8216, 0.8475], ["B", "2i", 0.0124, 0.8663, 0.3087], ["B", "2i", 0.3672, 0.7053, 0.1683], ["O", "2i", 0.0663, 0.1273, 0.5585], ["O", "2i", 0.1023, 0.0116, 0.8086], ["O", "2i", 0.1454, 0.3431, 0.118], ["O", "2i", 0.215, 0.7298, 0.294], ["O", "2i", 0.3874, 0.8276, 0.0399], ["O", "2i", 0.4426, 0.8031, 0.6648], ["O", "2i", 0.4905, 0.5534, 0.178]], "relaxed_in": "r²SCAN", "starting_structure": "a calculated one from the Open Quantum Materials Database"}, "values": {"gap_slope_with_pressure_meV_per_GPa": null, "gap_slope_with_log_volume_eV": null, "least_direct_gap_slope_with_log_volume_eV": null, "log_moment_slope_with_log_volume": 0.04, "hydrostatic_bulk_modulus_GPa": 54.3}, "ground_state": {"method": "r²SCAN", "program": "dft", "energy_above_hull_meV_per_atom": 28, "band_gap_eV": 1.48, "band_gap_with_spin_orbit_eV": 1.41, "magnetic_order": "ferrimagnetic"}, "notes_on_the_results": {"notes": ["With 2% less and more volume (steps of 0.02 in ln V), and the shape and atoms relaxed, in the same magnetic order, the pressure changes by +1.15 and −1.02 GPa, which is a bulk modulus of 54.3 GPa. Each 1% of volume changes a by 0.56%, b by 0.45% and c by 0.26%, and the angles too.", "The r²SCAN gap changes by +7 meV when squeezed and by −41 meV when stretched. Those make no single slope. The squeezed side alone gives a dE/d ln V of −0.37 eV and the stretched side −2.03, and neither counts as a result.", "The least direct gap changes by +19 meV when squeezed and by −28 meV when stretched. Those make no single slope. The squeezed side alone gives a dE/d ln V of −0.94 eV and the stretched side −1.40, and neither counts as a result.", "The integral of the spin density's size, which is 0.20 μB per atom, changes by −0.10% when squeezed and by +0.08% when stretched, so d ln m/d ln V is 0.04. The net moment doesn't change.", "The remaining notes are on the crystal's structure and ground state.", "The crystal's relaxation began in space group P1 with 25 atoms in the primitive cell, and ended within 0.03 Å of the higher symmetry of space group P-1.", "Without a U, the gap in r²SCAN of a compound with moments on an open d shell can be several times too narrow."]}, "run_times": {"this_property": ["r²SCAN relaxation in a fixed cell, 11 runs (25 atoms, 144 k-points, spin-polarised): from 68 s (1 step) to 4.9 min (6 steps) on 16 vCPUs (AMD EPYC), summing to 35 min.", "r²SCAN single point with band energies, 3 runs (25 atoms, 144 k-points, spin-polarised): from 78 s (bands at 64 k-points) to 93 s (bands at 87 k-points) on 16 vCPUs (AMD EPYC), summing to 4.2 min.", "Together these used 10 vCPU-hours."]}}